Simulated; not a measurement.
{"formula": "Zr2Zn2InAl", "space_group": "P-6m2", "property": "plasma frequency and Fermi velocity", "method": {"name": "r²SCAN", "program": "The DFT code and BoltzTraP2 26.3.1", "known_error": "In our tests on 28 metals, its plasma frequencies missed the measured ones by 13% in the median and were mostly too high, most of all in the magnets Fe and FeSn, at 1.7 and 2.6 times the measured."}, "notes": ["BoltzTraP2 interpolated the bands from 384 irreducible k-points. The sums over the Fermi surface are at 300 K, without spin–orbit coupling. The plasma frequency is Drude's, unscreened. All electrons are taken to have one mean free path λ, which isn't calculated. Correlations that make electrons heavier are left out."], "structure": {"cell": {"a": 4.441, "c": 6.487}, "sites": [["Zr", "2g", 0, 0, 0.2407], ["Zn", "1c", "1/3", "2/3", 0], ["Zn", "1f", "2/3", "1/3", 0.5], ["In", "1d", "1/3", "2/3", 0.5], ["Al", "1e", "2/3", "1/3", 0]], "relaxed_in": "r²SCAN", "starting_structure": "a calculated one from the Open Quantum Materials Database"}, "values": {"plasma_frequency_eV": 2.97, "rms_fermi_velocity_1e5_m_per_s": 4.19, "resistivity_times_mean_free_path_1e-16_ohm_m2": 25.1, "lowest_plasma_frequency_eV": 2.37, "highest_plasma_frequency_eV": 3.9, "resistivity_times_mean_free_path_along_best_axis_1e-16_ohm_m2": 15.5, "resistivity_times_mean_free_path_along_worst_axis_1e-16_ohm_m2": 36.3}, "ground_state": {"method": "r²SCAN", "program": "dft", "energy_above_hull_meV_per_atom": 34, "magnetic_order": "none"}, "notes_on_the_results": {"notes": ["The plasma frequency is 2.37 eV in the ab plane and 3.90 along c, with a root mean square of 2.97. On their own k-mesh, these sums have 0.36 states per eV and atom at the Fermi level.", "The resistivity times λ is 36.3 × 10⁻¹⁶ Ω m² in the ab plane and 15.5 along c, with a harmonic mean of 25.1."]}, "run_times": {"this_property": ["r²SCAN single point with band energies, 4 runs (6 atoms, 486 k-points): from 13 s (bands at 64 k-points) to 24 s (bands at 320 k-points) on 4 vCPUs (AMD EPYC), summing to 77 s.", "r²SCAN single point with band energies (6 atoms, 486 k-points, bands at 384 k-points): 10 s on 16 vCPUs (AMD EPYC).", "BoltzTraP2, band interpolation and Boltzmann transport, 3 runs (6 atoms, 5 bands): from 4 s (64 irreducible k-points) to 5 s (384 irreducible k-points) on 4 vCPUs (Intel Xeon), summing to 13 s.", "Together these used 8.7 vCPU-minutes."]}}